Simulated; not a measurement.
{"formula": "Y3Sc2Ru2", "space_group": "C2/m", "property": "relaxed structure and formation energy", "method": {"name": "r²SCAN", "program": "dft", "known_error": "On alloys and other crystals with few anions or none in our tests, it missed measured formation enthalpies by 0.05 eV per atom and volumes by 1.5% on average. Its competing phases and elements may have used any of our builds. Put on one zero, their energies agreed within 0.13 meV per atom in nine of ten, but about one magnetic run in fifty ended in another state."}, "notes": ["A learned potential took the relaxation's first steps, and DFT finished it. No distortion of lower symmetry was looked for, except any that an order of spins or orbitals brings, so the crystal may be unstable against one.", "The hull is built from a list of measured and predicted phases of these elements, in the same method. Most of those were relaxed by a learned potential and then loosely by DFT, which in a few left the potential's cell as it was.", "In our tests the cohesive energies of 22 transition metals missed by 0.4 eV per atom on average, and a compound carries its elements' errors in proportion.", "The states at the Fermi level are averaged over about 0.1 eV.", "A label such as Y1 counts that element's sites, in the structure's order.", "The formation energy is relative to hcp Y (ferromagnetic in r²SCAN, unlike the real metal; the moments lower that metal by about 40 meV per Y atom), hcp Sc (ferromagnetic in r²SCAN, unlike the real metal; the moments lower that metal by about 40 meV per Sc atom) and hcp Ru.", "Our list of phases has no other structure of this formula, so none was compared."], "values": {"formation_energy_eV_per_atom": -0.303, "energy_above_hull_meV_per_atom": 82, "cohesive_energy_eV_per_atom": 5.02, "band_gap_eV": 0.0, "states_at_fermi_level_per_eV_per_atom": 0.76, "unenhanced_sommerfeld_coefficient_mJ_per_K2_per_mol_of_atoms": 1.79, "density_g_per_cm3": 5.54, "volume_Å3_per_atom": 23.92, "magnetic_order": "none", "dimensions_of_bonding": 3, "is_polar": false, "nearest_neighbours_Å": {"Sc–Ru": 2.58, "Y–Ru": 2.91}, "neighbours": {"Y1": "4 Ru at 2.92 Å, 2 Y at 3.30 Å and 6 Sc (4 at 3.48 and 2 at 3.51 Å)", "Y2": "3 Ru at 2.91 Å, 6 Y at 3.30 to 3.75 Å and 5 Sc (2 at 3.58, 2 at 3.76 and 1 at 3.79 Å)", "Sc": "3 Ru (2 at 2.58 and 1 at 3.20 Å, the nearest two 93° apart), 2 Sc at 3.34 Å and 8 Y at 3.48 to 3.79 Å [2 more Sc at 3.75 Å]", "Ru": "3 Sc (2 at 2.58 and 1 at 3.20 Å, the nearest two 93° apart) and 5 Y (3 at 2.91 and 2 at 2.92 Å)"}, "shortest_distances_of_other_pairs_Å": {"Ru–Ru": 3.75}, "lowest_mixture_of_other_formulas": [{"formula": "Y3Ru", "space_group": "Pnma", "share_of_atoms": 0.571, "formation_energy_eV_per_atom": -0.293, "structure_is_from": "the Materials Project"}, {"formula": "Sc2Ru", "space_group": "I4/mmm", "share_of_atoms": 0.429, "formation_energy_eV_per_atom": -0.506, "structure_is_from": "OQMD"}], "energy_above_that_mixture_meV_per_atom": 82}, "structure": {"cell": {"a": 11.701, "b": 3.751, "c": 8.273, "beta": 112.75}, "sites": [["Y", "2a", 0, 0, 0], ["Y", "4i", 0.118, 0, 0.4325], ["Sc", "4i", 0.3253, 0, 0.176], ["Ru", "4i", 0.312, 0, 0.7826]], "relaxed_in": "r²SCAN", "before_relaxation": {"source": "a calculated one from the Alexandria database", "space_group": "C2/m", "cell": {"a": 11.796, "b": 3.753, "c": 8.24, "beta": 112.73}, "sites": [["Y", "2a", 0, 0, 0], ["Y", "4i", 0.1188, 0, 0.4351], ["Sc", "4i", 0.3275, 0, 0.1743], ["Ru", "4i", 0.3122, 0, 0.7847]]}}, "notes_on_the_results": {"notes": ["No lower state came from starting with parallel or opposed spins."]}, "run_times": {"relaxation_and_ground_state": ["The learned potential PET-MAD, first guess at the structure, which DFT may not use (7 atoms): 16 s on 4 vCPUs (AMD EPYC).", "r²SCAN single point, 19 runs (7 atoms): from 7 s (225 k-points, light settings) to 62 s (225 k-points, spin-polarised, light settings) on 4 vCPUs, summing to 8.4 min.", "r²SCAN single point, 4 runs: from 13 s (7 atoms, 600 k-points) to 32 s (14 atoms, 120 k-points, spin-polarised, light settings) on 16 vCPUs (Intel Xeon), summing to 76 s.", "r²SCAN relaxation (7 atoms, 270 k-points, 7 steps): 13 s on 16 vCPUs (Intel Xeon).", "r²SCAN single point with band energies (7 atoms, 288 k-points, bands at 389 k-points): 14 s on 16 vCPUs (Intel Xeon).", "Together these used 62 vCPU-minutes."]}}